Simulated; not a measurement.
{"formula": "BaMg2Al2N4", "space_group": "Cm", "property": "refractive index and optical absorption", "method": {"name": "r²SCAN by independent particles, moved to HSE06's gap, without excitons, local fields, phonons or spin–orbit coupling", "program": "dft", "known_error": "In our tests on 54 crystals with direct gaps over 1.2 eV, it missed the refractive index measured below the gap by 3% on average, while Abbe numbers were about a quarter too high, and absorption near the edge was often only half the measured."}, "notes": ["The onsets share the error of HSE06's gap. In our tests on 150 semiconductors to which it gave 1 to 4 eV, HSE06 missed the measured gap by 0.3 eV on average, and was up to about 1 eV too narrow in ionic ones.", "Coordinates of k are in the reciprocal axes of the conventional cell.", "The remaining notes are on the crystal's structure and ground state.", "The gap in r²SCAN is typically 20 to 30% too narrow, by our tests."], "caution": "The crystal's structure or ground state is in some doubt; see the notes after the results.", "structure": {"cell": {"a": 11.581, "b": 3.387, "c": 8.254, "beta": 134.47}, "sites": [["Ba", "2a", 0, 0, 0], ["Mg", "2a", 0.1838, 0, 0.8214], ["Mg", "2a", 0.3785, 0, 0.5513], ["Al", "2a", 0.6459, 0, 0.4567], ["Al", "2a", 0.8155, 0, 0.1887], ["N", "2a", 0.2256, 0, 0.6176], ["N", "2a", 0.4151, 0, 0.2161], ["N", "2a", 0.6161, 0, 0.8714], ["N", "2a", 0.7601, 0, 0.357]], "relaxed_in": "r²SCAN", "starting_structure": "a calculated one, made by putting other elements into a structure from the Materials Project or the Crystallography Open Database and relaxing it with the learned potential PET-OMat"}, "values": {"refractive_index_at_long_wavelengths": 2.19, "electronic_permittivity": 4.81, "refractive_index_at_589_nm": 2.27, "refractive_index_at_589_nm_by_polarisation": {"along b": 2.22, "at 58° from c": 2.28, "at 13° from a": 2.3}, "birefringence_at_long_wavelengths": 0.061, "birefringence_at_589_nm": 0.076, "abbe_number": 22, "onset_of_direct_absorption_at_1_per_μm_eV": 3.76, "onset_above_band_gap_eV": 0.42, "onset_of_direct_absorption_at_10_per_μm_eV": 4.71, "direct_absorption_at_589_nm_per_μm": 0, "efficiency_of_an_ideal_solar_cell_0.5_μm_thick_by_direct_absorption_percent": 0.6}, "ground_state": {"method": "r²SCAN", "program": "dft", "energy_above_hull_meV_per_atom": 6, "magnetic_order": "none"}, "notes_on_the_results": {"notes": ["Every transition is moved up by 0.69 eV, which makes the least direct gap 3.57 eV, as in HSE06. The band gap in HSE06 is 3.34 eV, and without phonons nothing is absorbed between the two.", "The transition across r²SCAN's least direct gap, at a point near k = (0.89, 0, −0.83), is weak: its Kane energy 2|p|²/m is 0.18 eV, as a mean over polarisations. The first transition at that point whose mean Kane energy is 1 eV or more lies 1.93 eV higher.", "Some polarisation reaches 1 per μm at 3.60 eV, and at 3.90 eV all of them do, a spread of 0.31 eV. The first polarisation lies at 10° from a and the last along b, 90° apart.", "Up to 11 eV, the mean ε₂, smoothed, has peaks of 4.6 at 5.3 eV, 5.9 at 6.1 eV, 6.1 at 7.4 eV and 6.1 at 8.4 eV.", "The remaining notes are on the crystal's structure and ground state.", "The crystal lies 6 meV per atom above another structure of this formula, one from our own calculations in space group P4/m."]}, "run_times": {"this_property": ["HSE06 single point with band energies (9 atoms, 81 k-points, bands at 7 k-points): 16 s on 16 vCPUs (AMD EPYC).", "r²SCAN single point with independent-particle optics, 2 runs (9 atoms, 160 k-points): 15 s (1 k-point for the optics, 20 empty bands) and 4.3 min (32 empty bands) on 4 vCPUs (AMD EPYC).", "Together these used 22 vCPU-minutes."]}}